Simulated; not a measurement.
{"formula": "PtSbS", "space_group": "P2_13", "property": "plasma frequency and Fermi velocity", "method": {"name": "r²SCAN", "program": "The DFT code and BoltzTraP2 26.3.1", "known_error": "In our tests on 28 metals, its plasma frequencies missed the measured ones by 13% in the median and were mostly too high, most of all in the magnets Fe and FeSn, at 1.7 and 2.6 times the measured."}, "notes": ["BoltzTraP2 interpolated the bands from 152 irreducible k-points. The sums over the Fermi surface are at 300 K, without spin–orbit coupling. The plasma frequency is Drude's, unscreened. All electrons are taken to have one mean free path λ, which isn't calculated. Correlations that make electrons heavier are left out."], "structure": {"cell": {"a": 6.245}, "sites": [["Pt", "4a", 0.2571, 0.2571, 0.2571], ["Sb", "4a", 0.6286, 0.6286, 0.6286], ["S", "4a", 0.862, 0.862, 0.862]], "relaxed_in": "r²SCAN", "starting_structure": "a calculated one from the Materials Project"}, "values": {"plasma_frequency_eV": 2.69, "rms_fermi_velocity_1e5_m_per_s": 3.44, "resistivity_times_mean_free_path_1e-16_ohm_m2": 27.4}, "ground_state": {"method": "r²SCAN", "program": "dft", "energy_above_hull_meV_per_atom": 29, "magnetic_order": "none"}, "run_times": {"this_property": ["r²SCAN single point with band energies (12 atoms, 250 k-points, bands at 35 k-points): 36 s on 4 vCPUs (Intel Xeon).", "r²SCAN single point with band energies, 4 runs (12 atoms, 250 k-points): from 9 s (bands at 60 k-points) to 38 s (bands at 320 k-points) on 16 vCPUs (AMD EPYC), summing to 1.7 min.", "BoltzTraP2, band interpolation and Boltzmann transport, 3 runs (12 atoms, 4 bands): from 3 s (35 irreducible k-points) to 3 s (152 irreducible k-points) on 4 vCPUs (AMD EPYC), summing to 9 s.", "Together these used 30 vCPU-minutes."]}}